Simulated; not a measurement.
{"material": "Ru(0001) on LaInO₃(010) (orthorhombic perovskite structure)", "family": "metal films on oxides and halides", "design": {"metal": "Ru(0001)", "substrate": "LaInO3(010)"}, "interface": "Ru(0001) on LaInO₃(010) (orthorhombic perovskite structure)", "metal_structure": "hcp", "model": "A clean film on a clean face, at 0 K. It is strained to a common cell with at least six of its atoms to a layer, and never to a smaller one or a multiple of that, even where the two lattices match, so it usually meets the face at many different sites. The work of adhesion is the work to part them, or twice the metal's surface energy if that is less. The contact angle follows from it by the Young–Dupré equation.", "method": "r²SCAN+rVV10 with PAW at 450 eV, in the DFT code. The learned potential PET-MAD searched for the face's reconstruction and the film's placing, and DFT relaxed the lowest that it found, with the ceramic's lower half held and the film's outer layers rigid. There is no dipole correction. The ceramic's surface energy is that of the lowest reconstruction that PET-MAD found in short searches of the face's smallest cell and of larger ones, by r²SCAN+rVV10, with its own PAW datasets and a smooth cutoff centred on 540 eV. It was relaxed on the slab's top, and the underside's share was taken off, so that the value is for a slab with it on both faces. A longer search might lower it. Each material's crystal, the ceramic's surface energy, the metal's and an insulator's band edges were calculated once beforehand, and aren't among this design's timed runs. The crystals and edges are from the DFT code, and a surface energy whose method isn't given above is from the DFT code.", "check_against_measurements": {"summary": "The work of adhesion was compared with published wetting, mostly read at second hand (Harding 1970, Ogino 1973, Li 1992, Gladkikh 2015, and others). Nearly all is of liquid drops, whose works were divided by 0.78, the median ratio of the liquids' measured tensions to the calculated surface energies. On 46 pairs, changes were 0.73 J/m² off, against 0.84 for predicting none, but changes of substrate alone were no better than predicting none, and Fe, Co and Ni on silica came out about 1 J/m² too low. So the least change is supported only for a change of metal. A single contact angle, fitted to all pairs, does better, at 0.60. Pairs that reacted in the laboratory were left out, though some are allowed here, such as Ti on MgO. The angle was not scored, and the height and the barrier are unchecked. Three pairs that were found later, on Y₂O₃ and BaTiO₃, were missed by 0.4 to 0.6 J/m², and leave those figures nearly as they are. Only 16 of the listed crystals were compared, so the rest are unchecked, as are films of Sb, Bi and compounds.", "properties": {"work of adhesion": {"bar": "missed, with an error in a change of 0.73 J/m² where at most 0.45 was allowed, and 73% of signs right where 80% were needed", "least_change_taken_as_resolved": "0.8 J/m²"}}, "failed": {"a work of adhesion's change between two substrates": "an error in a change of 0.68 J/m², against a bar of 0.45 and 0.60 for predicting no change"}}, "warnings": ["This face is polar, so half of its outermost plane was moved to the slab's other side. A real one may be compensated otherwise."], "caution": "Some of these results are doubtful; see the notes after them.", "work_of_adhesion_J_per_m2": null, "work_to_part_J_per_m2": null, "work_to_part_before_sides_relax_J_per_m2": null, "work_to_part_by_PET_MAD_J_per_m2": null, "given_back_as_sides_relax_J_per_m2": null, "contact_angle_degrees": null, "metal_surface_energy_J_per_m2": 3.24, "ceramic_surface_energy_mean_of_both_faces_J_per_m2": 1.62, "first_layer_above_highest_ceramic_atom_angstrom": 1.89, "first_layer_to_nearest_ceramic_atom": {"Ru–In": {"least_angstrom": 2.45, "mean_angstrom": 3.15, "film_atoms": 16, "film_atoms_near_the_least": 6, "near_means_within_angstrom": 0.35}, "Ru–O": {"least_angstrom": 2.05, "mean_angstrom": 2.74, "film_atoms": 16, "film_atoms_near_the_least": 7, "near_means_within_angstrom": 0.35}, "Ru–La": {"least_angstrom": 3.83, "mean_angstrom": 4.12, "film_atoms": 16, "film_atoms_near_the_least": 9, "near_means_within_angstrom": 0.35}}, "in_the_top_angstrom_of_a_cell_of_the_bare_face": "1 In and 2 O, for the reconstruction under the film", "area_angstrom2": 101.8, "film_principal_strains": [0.0606, -0.0467], "angle_as_laid_between_film_shortest_in_plane_bond_and_face_shortest_repeat_degrees": 0.0, "k_mesh": [5, 2, 1], "electron_barrier_with_HSE06_edges_eV": 1.93, "ceramic_HSE06_gap_on_its_mesh_eV": 4.39, "barrier_range_over_the_middle_atoms_eV": 0.48, "barrier_definition": "The bulk's HSE06 conduction edge, lined up on the electrostatic potential at the slab's middle atoms, less the slab's r²SCAN+rVV10 Fermi level. The range is the span of those atoms' line-ups. That span is between single sites of a thin, relaxed slab, and isn't the mean's error. In 173 test designs the innermost atoms alone moved the mean by at most about 0.25 eV.", "bulk_HSE06_and_r2SCAN_edges_seconds_on_16_CPUs": 162, "crystals": ["LaInO₃ is indexed in Pnma, with a = 5.934 Å, b = 8.219 Å, c = 5.718 Å, as DFT relaxed it. It started from the Crystallography Open Database's entry 2013696, which PET-MAD relaxed first."], "structure_relaxed_by_PET_MAD": {"cell_angstrom": [[5.718, 0.0, 0.0], [0.0, 17.803, 0.0], [0.0, 0.0, 27.606]], "elements": ["In", "In", "In", "O", "O", "O", "O", "O", "O", "La", "La", "La", "La", "La", "La", "O", "O", "O", "O", "O", "O", "O", "O", "O", "O", "O", "O", "In", "In", "In", "In", "In", "In", "O", "O", "O", "O", "O", "O", "La", "La", "La", "La", "La", "La", "O", "O", "O", "O", "O", "O", "O", "O", "O", "O", "O", "O", "In", "In", "In", "Ru", "Ru", "Ru", "Ru", "Ru", "Ru", "Ru", "Ru", "Ru", "Ru", "Ru", "Ru", "Ru", "Ru", "Ru", "Ru", "Ru", "Ru", "Ru", "Ru", "Ru", "Ru", "Ru", "Ru", "Ru", "Ru", "Ru", "Ru", "Ru", "Ru", "Ru", "Ru", "Ru", "Ru", "Ru", "Ru", "Ru", "Ru", "Ru", "Ru", "Ru", "Ru", "Ru", "Ru", "Ru", "Ru", "Ru", "Ru", "Ru", "Ru", "Ru", "Ru", "Ru", "Ru", "Ru", "Ru", "Ru", "Ru", "Ru", "Ru", "Ru", "Ru", "Ru", "Ru"], "positions_angstrom": [[3.535, 3.73, 5.789], [3.535, 9.665, 5.789], [3.535, 15.599, 5.789], [3.12, 2.696, 7.614], [3.12, 8.63, 7.614], [3.12, 14.564, 7.614], [2.039, 4.928, 6.156], [2.039, 10.862, 6.156], [2.039, 16.796, 6.156], [2.913, 0.349, 7.884], [2.913, 6.284, 7.884], [2.913, 12.218, 7.884], [0.484, 3.444, 7.538], [0.484, 9.379, 7.538], [0.484, 15.313, 7.538], [5.253, 2.926, 5.5], [5.253, 8.86, 5.5], [5.253, 14.795, 5.5], [5.035, 5.474, 7.747], [5.035, 11.408, 7.747], [5.035, 17.343, 7.747], [1.74, 4.758, 9.297], [1.74, 10.692, 9.297], [1.74, 16.626, 9.297], [1.119, 1.79, 9.297], [1.119, 7.725, 9.297], [1.119, 13.659, 9.297], [2.824, 2.966, 9.86], [2.802, 8.914, 9.905], [2.836, 14.832, 9.88], [0.02, -0.031, 9.753], [0.006, 5.943, 9.755], [0.021, 11.863, 9.768], [3.984, 1.17, 10.304], [3.961, 7.116, 10.382], [3.984, 13.031, 10.327], [4.521, 4.214, 10.463], [4.537, 10.116, 10.52], [4.565, 16.044, 10.484], [3.066, 5.441, 12.01], [3.111, 11.475, 12.01], [3.15, 17.323, 12.025], [5.6, 2.575, 11.847], [5.569, 8.545, 11.991], [5.656, 14.504, 12.011], [2.054, 3.391, 11.84], [1.968, 9.34, 11.85], [2.139, 15.164, 11.889], [0.829, 0.294, 11.742], [0.759, 6.262, 11.77], [0.795, 12.189, 11.774], [4.658, 3.947, 13.524], [4.388, 10.066, 13.549], [4.742, 16.13, 13.593], [4.237, 1.108, 13.557], [4.238, 6.894, 13.863], [4.533, 12.959, 13.729], [6.15, 17.736, 13.704], [5.974, 5.566, 13.622], [6.106, 11.459, 13.646], [9.119, 14.591, 15.829], [6.582, 14.577, 15.778], [7.888, 12.307, 15.7], [9.505, 10.12, 15.556], [4.876, 12.539, 15.779], [6.48, 10.118, 15.846], [7.844, 7.998, 15.842], [9.283, 5.78, 15.74], [5.1, 7.812, 15.674], [6.713, 5.698, 15.96], [7.915, 3.459, 15.747], [9.47, 1.2, 15.538], [4.933, 3.553, 15.636], [6.503, 1.409, 15.824], [7.808, 16.895, 15.778], [4.87, 16.586, 15.698], [7.826, 15.321, 17.859], [5.073, 15.231, 17.847], [6.517, 13.009, 17.809], [7.991, 10.774, 17.81], [9.222, 13.061, 17.86], [4.972, 10.87, 17.794], [6.406, 8.583, 17.866], [8.03, 6.435, 17.917], [9.452, 8.626, 17.765], [5.026, 6.363, 17.836], [6.482, 4.08, 17.847], [8.014, 1.884, 17.813], [9.3, 4.171, 17.792], [4.949, 1.959, 17.762], [6.353, 17.526, 17.802], [9.39, 17.491, 17.784], [9.333, 14.582, 19.978], [6.474, 14.582, 19.978], [7.904, 12.356, 19.978], [9.333, 10.131, 19.978], [5.045, 12.356, 19.978], [6.474, 10.131, 19.978], [7.904, 7.906, 19.978], [9.333, 5.68, 19.978], [5.045, 7.906, 19.978], [6.474, 5.68, 19.978], [7.904, 3.455, 19.978], [9.333, 1.23, 19.978], [5.045, 3.455, 19.978], [6.474, 1.23, 19.978], [7.904, 16.807, 19.978], [5.045, 16.807, 19.978], [7.904, 15.323, 22.106], [5.045, 15.323, 22.106], [6.474, 13.098, 22.106], [7.904, 10.873, 22.106], [9.333, 13.098, 22.106], [5.045, 10.873, 22.106], [6.474, 8.647, 22.106], [7.904, 6.422, 22.106], [9.333, 8.647, 22.106], [5.045, 6.422, 22.106], [6.474, 4.197, 22.106], [7.904, 1.971, 22.106], [9.333, 4.197, 22.106], [5.045, 1.971, 22.106], [6.474, 17.549, 22.106], [9.333, 17.549, 22.106]]}, "structure_relaxed_by_DFT": {"cell_angstrom": [[5.718, 0.0, 0.0], [0.0, 17.803, 0.0], [0.0, 0.0, 27.606]], "elements": ["In", "In", "In", "O", "O", "O", "O", "O", "O", "La", "La", "La", "La", "La", "La", "O", "O", "O", "O", "O", "O", "O", "O", "O", "O", "O", "O", "In", "In", "In", "In", "In", "In", "O", "O", "O", "O", "O", "O", "La", "La", "La", "La", "La", "La", "O", "O", "O", "O", "O", "O", "O", "O", "O", "O", "O", "O", "In", "In", "In", "Ru", "Ru", "Ru", "Ru", "Ru", "Ru", "Ru", "Ru", "Ru", "Ru", "Ru", "Ru", "Ru", "Ru", "Ru", "Ru", "Ru", "Ru", "Ru", "Ru", "Ru", "Ru", "Ru", "Ru", "Ru", "Ru", "Ru", "Ru", "Ru", "Ru", "Ru", "Ru", "Ru", "Ru", "Ru", "Ru", "Ru", "Ru", "Ru", "Ru", "Ru", "Ru", "Ru", "Ru", "Ru", "Ru", "Ru", "Ru", "Ru", "Ru", "Ru", "Ru", "Ru", "Ru", "Ru", "Ru", "Ru", "Ru", "Ru", "Ru", "Ru", "Ru", "Ru", "Ru"], "positions_angstrom": [[3.535, 3.73, 5.789], [3.535, 9.665, 5.789], [3.535, 15.599, 5.789], [3.12, 2.696, 7.614], [3.12, 8.63, 7.614], [3.12, 14.564, 7.614], [2.039, 4.928, 6.156], [2.039, 10.862, 6.156], [2.039, 16.796, 6.156], [2.913, 0.349, 7.884], [2.913, 6.284, 7.884], [2.913, 12.218, 7.884], [0.484, 3.444, 7.538], [0.484, 9.379, 7.538], [0.484, 15.313, 7.538], [5.253, 2.926, 5.5], [5.253, 8.86, 5.5], [5.253, 14.795, 5.5], [5.035, 5.474, 7.747], [5.035, 11.408, 7.747], [5.035, 17.343, 7.747], [1.74, 4.758, 9.297], [1.74, 10.692, 9.297], [1.74, 16.626, 9.297], [1.119, 1.79, 9.297], [1.119, 7.725, 9.297], [1.119, 13.659, 9.297], [2.822, 2.967, 9.866], [2.806, 8.916, 9.889], [2.842, 14.844, 9.868], [0.028, -0.018, 9.751], [0.001, 5.936, 9.746], [0.025, 11.869, 9.756], [3.99, 1.179, 10.322], [3.96, 7.126, 10.363], [3.995, 13.05, 10.329], [4.516, 4.22, 10.462], [4.534, 10.138, 10.478], [4.571, 16.056, 10.469], [3.028, 5.475, 11.973], [3.11, 11.493, 11.977], [3.164, 17.342, 12.004], [5.597, 2.592, 11.867], [5.578, 8.58, 11.924], [5.669, 14.508, 11.961], [2.031, 3.405, 11.834], [1.978, 9.36, 11.834], [2.128, 15.193, 11.862], [0.862, 0.309, 11.725], [0.744, 6.283, 11.743], [0.802, 12.19, 11.761], [4.599, 3.997, 13.518], [4.437, 10.104, 13.514], [4.753, 16.082, 13.595], [4.328, 1.083, 13.571], [4.171, 6.944, 13.834], [4.544, 12.997, 13.737], [6.18, 17.634, 13.662], [5.909, 5.62, 13.588], [6.107, 11.48, 13.631], [9.144, 14.555, 15.738], [6.588, 14.566, 15.75], [7.88, 12.279, 15.708], [9.533, 10.118, 15.563], [4.895, 12.498, 15.768], [6.489, 10.083, 15.803], [7.93, 7.953, 15.783], [9.285, 5.712, 15.754], [4.989, 7.802, 15.666], [6.672, 5.669, 15.918], [7.919, 3.406, 15.728], [9.491, 1.192, 15.545], [4.96, 3.516, 15.628], [6.462, 1.316, 15.804], [7.828, 16.879, 15.754], [4.886, 16.607, 15.716], [7.862, 15.292, 17.786], [5.048, 15.209, 17.797], [6.51, 13.018, 17.765], [7.959, 10.771, 17.765], [9.249, 13.047, 17.81], [5.022, 10.834, 17.77], [6.436, 8.561, 17.79], [7.979, 6.398, 17.851], [9.409, 8.608, 17.76], [5.054, 6.343, 17.8], [6.494, 4.076, 17.793], [7.974, 1.877, 17.773], [9.306, 4.14, 17.767], [4.97, 1.928, 17.757], [6.402, 17.494, 17.778], [9.348, 17.478, 17.779], [9.336, 14.554, 19.899], [6.477, 14.554, 19.899], [7.906, 12.329, 19.899], [9.336, 10.103, 19.899], [5.048, 12.329, 19.899], [6.477, 10.103, 19.899], [7.906, 7.878, 19.899], [9.336, 5.653, 19.899], [5.048, 7.878, 19.899], [6.477, 5.653, 19.899], [7.906, 3.427, 19.899], [9.336, 1.202, 19.899], [5.048, 3.427, 19.899], [6.477, 1.202, 19.899], [7.906, 16.78, 19.899], [5.048, 16.78, 19.899], [7.906, 15.296, 22.027], [5.048, 15.296, 22.027], [6.477, 13.07, 22.027], [7.906, 10.845, 22.027], [9.336, 13.07, 22.027], [5.048, 10.845, 22.027], [6.477, 8.62, 22.027], [7.906, 6.394, 22.027], [9.336, 8.62, 22.027], [5.048, 6.394, 22.027], [6.477, 4.169, 22.027], [7.906, 1.944, 22.027], [9.336, 4.169, 22.027], [5.048, 1.944, 22.027], [6.477, 17.521, 22.027], [9.336, 17.521, 22.027]]}, "notes_on_the_results": {"warnings": ["The film wasn't laid on the reconstruction whose surface energy is given, but on a costlier one. On the lower one its height, its structure and any barrier could differ a good deal."], "why_null": "Values of work_of_adhesion_J_per_m2, work_to_part_J_per_m2, work_to_part_before_sides_relax_J_per_m2, work_to_part_by_PET_MAD_J_per_m2, given_back_as_sides_relax_J_per_m2 and contact_angle_degrees that aren't known to be sound are left out."}, "run_times": ["search of a film's placings with PET-MAD (124 atoms): 120 s on 16 vCPUs (AMD EPYC).", "r²SCAN+rVV10 relaxation of a slab, 5 runs (60 to 124 atoms): 37 to 960 s each on 16 vCPUs (AMD EPYC).", "r²SCAN+rVV10 levels of a slab (124 atoms): 140 s on 16 vCPUs (AMD EPYC)."]}